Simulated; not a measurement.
{"formula": "Pr5GeSi2", "space_group": "I4/mcm", "property": "surface energy and work function", "of": {"face": "(1 1 0)", "termination": "half a plane of Pr2Ge2, with 2 Pr at 0.81 Å beneath it as cut"}, "method": {"name": "r²SCAN on a slab", "program": "our DFT code", "known_error": "In our r²SCAN tests on four faces of Fe and Ni, work functions were 0.25 to 1.0 eV too low, and Fe's mean surface energy matched measurement; other magnets' are untested."}, "notes": ["The slab was started in the crystal's magnetic order, and no other was tried at the face.", "The surface stress is rough: in our test on one face of a metal, it went from 0.8 to 1.9 N/m with the mesh and the thickness.", "The moments are sizes, for each element's outermost atoms, however deep those lie. Each is within a sphere whose radius is about 0.4 of its atom's shortest bond, so a change in that bond at the face changes the value by that alone.", "The cut leaves half of one plane on each side, and a face that ends in a whole plane can have very different values.", "The slab is bare and stoichiometric. A learned potential (PET-OMat) chose its cut and starting positions, from which r²SCAN relaxed it. A reconstruction may have been missed, and no other thickness was tried.", "The remaining notes are on the crystal's structure and ground state.", "Pr is calculated as trivalent, with its 4f electrons held in the core, so their moment and levels are left out. Its PAW file is pslibrary's, regenerated with an added f projector that was set by agreement with VASP.", "r²SCAN can give a metal moments that are too large, or that the real one lacks, and can choose the wrong order."], "structure": {"cell": {"a": 7.911, "c": 14.094}, "sites": [["Pr", "4c", 0, 0, 0], ["Pr", "16l", 0.1772, 0.6772, 0.1453], ["Ge", "4a", 0, 0, 0.25], ["Si", "8h", 0.3867, 0.8867, 0]], "relaxed_in": "r²SCAN", "starting_structure": "a calculated one from the Materials Project", "slab": {"atoms": 32, "thickness_A": 11.2, "surface_cell": {"a": 9.0, "b": 9.0, "gamma": 103.1}}}, "values": {"surface_energy_J_per_m2": 1.13, "work_function_eV": 2.86, "tensile_surface_stress_averaged_over_directions_N_per_m": 0.7, "outer_atoms_move_out_from_slab_middle_A": {"Pr": 0.04, "Ge": -0.32}, "moment_within_spheres_of_topmost_atoms_μB": {"Pr": 0.16}, "their_moment_within_spheres_in_the_crystal_μB": {"Pr": 0.37}}, "ground_state": {"method": "r²SCAN", "program": "our DFT code", "energy_above_hull_meV_per_atom": 1, "magnetic_order_without_4f_moments": "ferromagnetic"}, "notes_on_the_results": {"notes": ["The cut breaks 12.7 Pr–Ge (3.27 to 3.52 Å), 12.7 Pr–Pr (3.37 to 3.56 Å) and 10.1 Pr–Si (3.11 to 3.19 Å) bonds per nm², for the two new faces together.", "Another cut of this face gives 1.13 J/m², as the mean of its two sides.", "Another cut of this face gives 1.12 J/m², as the mean of its two sides."]}, "run_times": {"this_property": ["The learned potential PET-OMat, first guess at the structure, which DFT may not use (16 atoms): 9 s on 4 vCPUs (AMD EPYC).", "The learned potential PET-OMat, screening and relaxations of candidate slabs, 3 runs (at most 96 atoms): from 60 s (1 face) to 5.3 min (14 faces) on 16 vCPUs, summing to 7.5 min.", "Our DFT code, r²SCAN relaxation in a fixed cell, 10 runs (spin-polarised, cell with vacuum): from 2.7 min (32 atoms, 25 k-points, 5 steps) to 17 min (64 atoms, 15 k-points, 5 steps) on 16 vCPUs (Intel Xeon), summing to 75 min.", "Our DFT code, r²SCAN single point, 12 runs (spin-polarised): from 1.9 min (16 atoms, 490 k-points) to 17 min (32 atoms, 280 k-points) on 16 vCPUs (Intel Xeon), summing to 88 min.", "Together these used 46 vCPU-hours.", "These runs were for 7 cuts of its faces together."]}}